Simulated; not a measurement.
{"formula": "RbNaCoBr4", "space_group": "P2_1/m", "property": "electric field gradients and quadrupole couplings", "method": {"name": "r²SCAN+U+rVV10 (U = 2.3 eV on Co)", "program": "dft", "known_error": "In our tests on 74 crystals, none a known magnet or with a U, 83 quadrupole couplings lay typically 10% from the measured ones, but small ones can be far off, and in four salts with nearly degenerate d orbitals Fe's Mössbauer splittings were mostly 1.6 to 3 times too large."}, "notes": ["The gradients are for atoms at rest. Vzz is the tensor's principal value of largest size. A coupling is the size of eQVzz/h, for the isotope's tabulated quadrupole moment Q (Stone, IAEA, INDC(NDS)-0833, 2021). A site's number counts its element's sites in the structure's order.", "The gradients are those of the magnetic state, whose order, uneven filling of the orbitals or slight distortion can give a site a gradient or an asymmetry that the structure's symmetry forbids. Where it makes a site's atoms differ, the largest is given. An NQR line leaves out the hyperfine field of that order, which would split it.", "The remaining notes are on the crystal's structure and ground state.", "In our tests on five chlorides and bromides, the gap in r²SCAN with a U was up to 1.5 eV too narrow.", "r²SCAN+U+rVV10 can choose the wrong magnetic order, or give one to a crystal that really has none."], "caution": "The crystal's structure or ground state is in some doubt; see the notes after the results.", "values": {"sites": {"Rb": {"Vzz_1e21_V_per_m2": -2.4, "asymmetry": 0.23, "isotope": "87Rb", "quadrupole_coupling_size_MHz": 7.74, "highest_NQR_line_MHz": 3.9}, "Na": {"Vzz_1e21_V_per_m2": -0.53, "asymmetry": 0.34, "isotope": "23Na", "quadrupole_coupling_size_MHz": 1.32, "highest_NQR_line_MHz": 0.675}, "Co": {"Vzz_1e21_V_per_m2": 1.16, "asymmetry": 0.79, "isotope": "59Co", "quadrupole_coupling_size_MHz": 11.8, "highest_NQR_line_MHz": 2.37}, "Br1": {"Vzz_1e21_V_per_m2": 17.2, "asymmetry": 0.12, "Vzz_axis": "towards a neighbouring Co", "isotope": "79Br", "quadrupole_coupling_size_MHz": 129, "highest_NQR_line_MHz": 64.5}, "Br2": {"Vzz_1e21_V_per_m2": 18.9, "asymmetry": 0.2, "Vzz_axis": "towards a neighbouring Co", "isotope": "79Br", "quadrupole_coupling_size_MHz": 141, "highest_NQR_line_MHz": 71.1}, "Br3": {"Vzz_1e21_V_per_m2": 14.5, "asymmetry": 0.14, "Vzz_axis": "towards a neighbouring Co", "isotope": "79Br", "quadrupole_coupling_size_MHz": 108, "highest_NQR_line_MHz": 54.1}}}, "structure": {"cell": {"a": 6.922, "b": 7.305, "c": 9.046, "beta": 107.93}, "sites": [["Rb", "2e", 0.2577, 0.25, 0.4416], ["Na", "2e", 0.2735, 0.25, 0.9437], ["Co", "2e", 0.7201, 0.25, 0.8233], ["Br", "2e", 0.9036, 0.25, 0.6357], ["Br", "2e", 0.9477, 0.25, 0.0825], ["Br", "4f", 0.4866, -0.0046, 0.7784]], "relaxed_in": "r²SCAN+U+rVV10 (U = 2.3 eV on Co)", "starting_structure": "a calculated one from the Alexandria database"}, "ground_state": {"method": "r²SCAN+U+rVV10", "program": "dft", "energy_above_hull_meV_per_atom": 26, "magnetic_order": "antiferromagnetic"}, "notes_on_the_results": {"notes": ["By Löwdin's projections, Br1's p orbital along the axis of Vzz holds 1.79 electrons, and the two across it 1.94 each on average; Br2's p orbital along the axis of Vzz holds 1.78 electrons, and the two across it 1.94 each on average; Br3's p orbital along the axis of Vzz holds 1.79 electrons, and the two across it 1.93 each on average. These counts move charge from anions to cations, so they compare only between sites with like neighbours, and to about 0.03 electron. In our tests an imbalance of under 0.2 electron followed the gradient poorly.", "The remaining notes are on the crystal's structure and ground state.", "The electrons with a U may settle in several states, and this is the lowest that a search found in this cell."]}, "run_times": {"this_property": ["r²SCAN+U+rVV10 single point with electric field gradients (28 atoms, 45 k-points, spin-polarised): 60 s on 16 vCPUs (AMD EPYC).", "r²SCAN+U+rVV10 single point (28 atoms, 45 k-points, spin-polarised): 2.6 min on 16 vCPUs (Intel Xeon).", "Together these used 57 vCPU-minutes."]}}